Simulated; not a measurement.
{"formula": "La2PdCu3Zn4", "space_group": "P-4m2", "property": "relaxed structure and formation energy", "method": {"name": "r²SCAN", "program": "dft", "known_error": "On alloys and other crystals with few anions or none in our tests, it missed measured formation enthalpies by 0.05 eV per atom and volumes by 1.5% on average. Its competing phases and elements may have used any of our builds. Put on one zero, their energies agreed within 0.13 meV per atom in nine of ten, but about one magnetic run in fifty ended in another state."}, "notes": ["A learned potential took the relaxation's first steps, and DFT finished it. No distortion of lower symmetry was looked for, except any that an order of spins or orbitals brings, so the crystal may be unstable against one.", "The hull is built from a list of measured and predicted phases of these elements, in the same method. Most of those were relaxed by a learned potential and then loosely by DFT, which in a few left the potential's cell as it was.", "In our tests the cohesive energies of 22 transition metals missed by 0.4 eV per atom on average, and a compound carries its elements' errors in proportion.", "The states at the Fermi level are averaged over about 0.1 eV.", "A label such as Cu1 counts that element's sites, in the structure's order.", "The formation energy is relative to double hcp La, fcc Pd (ferromagnetic in r²SCAN, unlike the real metal; the moments lower that metal by about 10 meV per Pd atom), fcc Cu and hcp Zn.", "Our list of phases has no other structure of this formula, so none was compared."], "structure": {"cell": {"a": 4.384, "c": 9.595}, "sites": [["La", "2g", 0, 0.5, 0.2465], ["Pd", "1a", 0, 0, 0], ["Cu", "1b", 0.5, 0.5, 0], ["Cu", "2g", 0, 0.5, 0.6192], ["Zn", "1c", 0.5, 0.5, 0.5], ["Zn", "1d", 0, 0, 0.5], ["Zn", "2g", 0, 0.5, 0.872]], "relaxed_in": "r²SCAN", "before_relaxation": {"source": "a calculated one from the Alexandria database", "space_group": "P-4m2", "cell": {"a": 4.44, "c": 9.629}, "sites": [["La", "2g", 0, 0.5, 0.2455], ["Pd", "1a", 0, 0, 0], ["Cu", "1b", 0.5, 0.5, 0], ["Cu", "2g", 0, 0.5, 0.6181], ["Zn", "1c", 0.5, 0.5, 0.5], ["Zn", "1d", 0, 0, 0.5], ["Zn", "2g", 0, 0.5, 0.8709]]}}, "values": {"formation_energy_eV_per_atom": -0.341, "energy_above_hull_meV_per_atom": 67, "cohesive_energy_eV_per_atom": 3.29, "band_gap_eV": 0.0, "states_at_fermi_level_per_eV_per_atom": 0.63, "unenhanced_sommerfeld_coefficient_mJ_per_K2_per_mol_of_atoms": 1.49, "density_g_per_cm3": 7.53, "volume_Å3_per_atom": 18.44, "magnetic_order": "none", "dimensions_of_bonding": 3, "is_polar": false, "nearest_neighbours_Å": {"Cu–Zn": 2.43, "Pd–Zn": 2.51, "La–Pd": 3.22}, "neighbours": {"La": "2 Pd at 3.22 Å, 6 Cu (2 at 3.22 and 4 at 3.36 Å) and 8 Zn (4 at 3.27 and 4 at 3.30 Å)", "Pd": "4 Zn at 2.51 Å, 4 Cu at 3.10 Å and 4 La at 3.22 Å", "Cu1": "4 Zn at 2.51 Å, 4 Pd at 3.10 Å and 4 La at 3.22 Å", "Cu2": "5 Zn (1 at 2.43 and 4 at 2.47 Å) and 4 La at 3.36 Å", "Zn1 and Zn2": "4 Cu at 2.47 Å, 4 Zn at 3.10 Å and 4 La at 3.27 Å", "Zn3": "3 Cu (1 at 2.43 and 2 at 2.51 Å), 2 Pd at 2.51 Å and 4 La at 3.30 Å"}, "shortest_distances_of_other_pairs_Å": {"Cu–Cu": 3.85}, "lowest_mixture_of_other_formulas": [{"formula": "LaCu2Zn3", "space_group": "P6/mmm", "share_of_atoms": 0.643, "formation_energy_eV_per_atom": -0.313, "structure_is_by_analogy": true}, {"formula": "LaPdZn", "space_group": "Pnma", "share_of_atoms": 0.15, "formation_energy_eV_per_atom": -0.723, "structure_is_from": "the Materials Project"}, {"formula": "LaPdCu4", "space_group": "Cmmm", "share_of_atoms": 0.129, "formation_energy_eV_per_atom": -0.319, "structure_is_from": "our own calculations"}, {"formula": "La3Pd4Zn4", "space_group": "Immm", "share_of_atoms": 0.079, "formation_energy_eV_per_atom": -0.721, "structure_is_from": "the Materials Project"}], "energy_above_that_mixture_meV_per_atom": 67}, "notes_on_the_results": {"notes": ["No lower state came from starting with parallel or opposed spins."]}, "run_times": {"relaxation_and_ground_state": ["The learned potential PET-MAD, first guess at the structure, which DFT may not use (10 atoms): 25 s on 4 vCPUs (AMD EPYC).", "r²SCAN single point, 8 runs (10 atoms): from 12 s (196 k-points, light settings) to 57 s (486 k-points) on 4 vCPUs (Intel Xeon), summing to 4.4 min.", "r²SCAN single point, 4 runs (20 atoms, spin-polarised, light settings): from 18 s (98 k-points) to 25 s (96 k-points) on 16 vCPUs (AMD EPYC), summing to 90 s.", "r²SCAN relaxation (10 atoms, 216 k-points, 5 steps): 48 s on 4 vCPUs (Intel Xeon).", "r²SCAN single point with band energies (10 atoms, 256 k-points, bands at 126 k-points): 14 s on 16 vCPUs (AMD EPYC).", "Together these used 50 vCPU-minutes."]}}